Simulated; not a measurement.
{"formula": "PtAu5", "space_group": "C2/m", "property": "plasma frequency and Fermi velocity", "method": {"name": "r²SCAN", "program": "The DFT code and BoltzTraP2 26.3.1", "known_error": "In our tests on 28 metals, its plasma frequencies missed the measured ones by 13% in the median and were mostly too high, most of all in the magnets Fe and FeSn, at 1.7 and 2.6 times the measured."}, "notes": ["BoltzTraP2 interpolated the bands from 1528 irreducible k-points. The sums over the Fermi surface are at 300 K, without spin–orbit coupling. The plasma frequency is Drude's, unscreened. All electrons are taken to have one mean free path λ, which isn't calculated. Correlations that make electrons heavier are left out."], "values": {"plasma_frequency_eV": 7.07, "rms_fermi_velocity_1e5_m_per_s": 10.3, "resistivity_times_mean_free_path_1e-16_ohm_m2": 10.5, "lowest_plasma_frequency_eV": 6.6, "highest_plasma_frequency_eV": 7.46, "resistivity_times_mean_free_path_along_best_axis_1e-16_ohm_m2": 9.91, "resistivity_times_mean_free_path_along_worst_axis_1e-16_ohm_m2": 11.0}, "structure": {"cell": {"a": 9.529, "b": 2.949, "c": 8.059, "beta": 114.95}, "sites": [["Pt", "2a", 0, 0, 0], ["Au", "2c", 0, 0, 0.5], ["Au", "4i", 0.3323, 0, 0.6708], ["Au", "4i", 0.3362, 0, 0.1637]], "relaxed_in": "r²SCAN", "starting_structure": "a calculated one from the Alexandria database"}, "ground_state": {"method": "r²SCAN", "program": "dft", "energy_above_hull_meV_per_atom": 11, "magnetic_order": "none"}, "notes_on_the_results": {"notes": ["The plasma frequency is 7.46 eV at 10° from the normal to the bc plane, 7.13 at 10° from c and 6.60 along b, with a root mean square of 7.07. On their own k-mesh, these sums have 0.31 states per eV and atom at the Fermi level.", "The resistivity times λ is 9.91 × 10⁻¹⁶ Ω m² at 8° from a, 10.7 at 8° from the normal to the ab plane and 11.0 along b, with a harmonic mean of 10.5."]}, "run_times": {"this_property": ["r²SCAN single point with band energies (6 atoms, 432 k-points, bands at 198 k-points): 21 s on 4 vCPUs (AMD EPYC).", "r²SCAN single point with band energies, 5 runs (6 atoms, 432 k-points): from 9 s (bands at 320 k-points) to 14 s (bands at 764 k-points) on 16 vCPUs (AMD EPYC), summing to 54 s.", "BoltzTraP2, band interpolation and Boltzmann transport, 3 runs (6 atoms, 6 bands): from 14 s (551 irreducible k-points) to 25 s (1,528 irreducible k-points) on 4 vCPUs (AMD EPYC), summing to 55 s.", "Together these used 19 vCPU-minutes."]}}